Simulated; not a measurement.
{"film": "amorphous InGaZnO₄", "defect": "one added H", "series": "Added H atoms in amorphous InGaZnO₄, from site to site", "method": "Plane-wave PAW DFT in our DFT code, at the one k-point (¼, ¼, ¼) and at the film's own fixed lattice. r²SCAN found the structures, with the middle of a smooth cutoff at 330 eV in the searches and then at 540 eV. HSE06, DD-PBE0 and HISS are single points at those structures, at 510 eV. DD-PBE0 has 1/ε∞ = 0.276 of exact exchange, by the film's calculated ε∞, and HISS is a double range-separated hybrid. An even number of electrons was relaxed without spin, and then tested for a lower magnetic state in r²SCAN, but in the hybrids only at saddles with a narrow gap. \"HSE06, relaxed\" is no single point, but has each structure converged again in HSE06. At each charge DFT relaxed starting structures about the site, and for a full shell that stayed there a learned potential proposed more. The lowest form at the site was taken, which needn't be the lowest in the cell. Where hops were searched, it then settled, step by step, into any lower minimum that it reaches with its electrons kept, either over less than 0.2 eV or, if that minimum is no hop away, by a way no higher than its lowest hop. Values are for the settled form unless they say otherwise. H was searched throughout one sphere, of radius 3.5 Å about an O, so its forms lie at different places. At +1 it's a hydroxyl. At −1 it was searched as H⁻ on metal, and separately as a hydroxyl beside two electrons that metals trap within 4.2 Å of the H, and a level takes the lower of those in each method unless it says otherwise. That second search mostly began by drawing two metals together as the O between them made way. It had no learned potential, hops or settling, so how fast its form arises is unknown, and charge 0 wasn't started from it. A hop moves an O or H by over 1.5 Å to another site, or changes what an H is bonded to. It keeps any trapped electrons at every minimum and saddle on its way, and in r²SCAN has a barrier back of at least 0.15 eV. Its barrier is r²SCAN's highest saddle over the start, with no zero-point energy or correction for images. Where it has several, those within 0.1 eV of that one were tested too, and some lower ones, as where its prefactor is large. Its rate adds the waiting time over any of them that lengthens the wait by a quarter or more in some method. An untested one may still be the slowest. A rate is along that one way, and counts no time in any minimum but the start. A hop's end may fall further. A single hop may be undone, so these aren't the activation energies of diffusion. Climbing-image nudged elastic bands (NEBs) ran towards the likeliest neighbouring minima. A saddle was sought at each hump, and any that converged was relaxed down both sides, until saddles, or NEBs with no hump, joined the two ends, or a few rounds had run. The lowest hops found are given, with each sort of end in turn. Rates are from harmonic transition-state theory with quantum modes and no thermal expansion, times Skodje and Truhlar's tunnelling factor for a parabolic barrier. A prefactor is one saddle's rate divided by exp(−barrier/kT), so it includes the zero-point energy, which the barrier leaves out. Every method's rate has r²SCAN's prefactor, in which any other mode within 15 cm⁻¹ of zero counts as 15. The modes are the whole cell's, at the lower cutoff. Structures and charges are r²SCAN's. In, Ga and Zn count as bonded to O within 2.65, 2.35 and 2.5 Å, and to H within 2.45, 2.2 and 2.25. A bond to O is broken or made if it passes that by 0.15 Å on both sides. Coordinates are in Å from the O, the vacant site, the H or the middle of two H.", "film's_making": "The film is modelled by 8 cubic, periodic and stoichiometric cells of 168 atoms, with no surface and no hydrogen of their own. A learned potential cooled each from a melt, at 10 K/ps from 1,900 to 700 K, at no pressure. r²SCAN relaxed the cells to zero pressure, though a cube keeps a shear stress of about 1 GPa, and aged them: it put a vacancy (neutral, and +2) or a proton at each O, or a hydride beside each metal atom, relaxed, undid that and relaxed again, and kept any form that was over 0.04 eV lower with no O–O or metal–metal bond. A wider search can still find lower ones. A sputtered or ALD film isn't made so, and its structure may differ.", "known_errors": "At 34 sites r²SCAN's search was repeated with twice the effort and another seed. Of their 50 lowest barriers, 37 stayed within 0.05 eV. The rest moved by a median of 24%, and three several-fold, mostly as the defect began in another form. At the full cutoff and with opposite finite differences, 12 hops' r²SCAN prefactors moved by 0.08 of a decade (root mean square; 20%), but the harmonic approximation itself wasn't tested. Converged again in cells eight times as large, in r²SCAN at the lower cutoff, 61 barriers moved by 0.10 eV (root mean square; 12% of their mean), and most where the defect rearranges the film widely. Nine more had saddles whose filled level lay over r²SCAN's conduction edge or within 0.3 eV of it, and at least four of those ionised. Even with their electrons kept at the defect, the nine fell by 25% on average (17% in HSE06 at those structures), and two by over 75%. At the same structures, 31 r²SCAN barriers differed in VASP by 0.05 eV (root mean square; 6%). Against the RPA at the same structures, 36 barriers of defects with H were on average 12% lower in r²SCAN, and 7 to 8% in HSE06 and DD-PBE0, while HISS's scattered by 12%. For 24 of bare vacancies, the root mean square difference was 5% in HSE06 and DD-PBE0, 10% in r²SCAN and 14% in HISS. ", "lab_check": "We found no measurement of single hops in a film, or of H⁻'s, so only H⁺'s long-range diffusion was tested. For H⁺ in crystalline In₂O₃, HSE06's diffusivity at 450 °C was 6 times the measured one, within our bar of 30 times, but its activation energy was 44% (0.21 eV) too high, which misses our bar of 25%. In amorphous InGaZnO₄, HSE06's diffusivity (a geometric mean of eight cells) was off from four measured ones by a factor of 12 (from the logarithms' root mean square), within the bar of 30, being about 12 times too low at 100 °C and 19 times too high at 400. Its activation energy was 54% (0.44 eV) over the slope through those four, which misses the bar of 25%, and the other methods' were 46 to 68% over. The search was widened after the first comparison, in which HSE06 had a factor of 14 and 61%. The four are from one study, by way of a later paper's figure, of films rich in H whose ratio we took to be 1:1:1, and don't lie on one line: deuterium's slope up to 200 °C is 0.89 eV, and H's from 300 °C is 1.29. In crystalline ZnO, where we set no bar as measured slopes disagree, HSE06's diffusivity at 300 °C was about 85 times two measured ones, which traps may lower. Models of films' anneals and transistors' drift that were built on like calculations have missed their tests against measurements.", "cell": {"atoms": "In24 Ga24 Zn24 O96", "side_Å": 12.93, "film's_density_g/cm³": 5.84}, "site": "cell 2, site 100, an O that was chosen at random, apart from its cell's others", "charges": [{"charge": "+1", "start": {"hydrogen_is": "a hydroxyl", "hydrogen": [{"nearest_O_Å": 0.981, "next_O_Å": 1.9, "between_those_O_Å": 2.85, "nearest_O's_metals": "In at 2.14 Å (6 O), Zn at 2.21 Å (6 O)", "Bader_charge_e": 0.58}]}, "search": "17 relaxations at neighbouring places, 32 NEBs and 36 saddles", "hops": [{"hop": "the proton moves to another O", "saddles_on_the_way": 1, "H_moves_Å": [2.61], "film's_change": {"furthest_move": "Zn by 0.94 Å", "move_over_0.5_Å": "2 Zn, 1 In and 2 O", "bonds_broken": "1 In–O and 2 Zn–O", "bonds_made": "2 In–O and 1 Zn–O"}, "saddle": {"its_unstable_mode_moves_most": "H", "hydrogen": [{"nearest_O_Å": 1.206, "next_O_Å": 1.27, "between_those_O_Å": 2.4, "nearest_O's_metals": "Ga at 1.92 Å (5 O), In at 2.23 Å (5 O), In at 2.38 Å (6 O)", "Bader_charge_e": 0.59}], "atoms_within_3.5_Å_of_the_moving_H_xyz": "H 0.00 0.00 0.00; O 0.28 1.05 0.52; O 0.32 -1.06 -0.62; In 2.02 0.28 -0.64; O -0.72 -1.32 2.19; Ga -0.44 2.63 -0.32; In 0.82 -2.43 1.10; Zn -2.22 0.19 1.72; O 2.09 -0.84 1.77; In 0.54 0.40 2.79; O -2.15 1.89 0.49; Zn -0.72 -1.77 -2.19; In -2.66 0.61 -1.20; O -1.16 2.07 -1.97; O 1.58 1.05 -2.63; O -3.18 -0.69 0.38; O -1.74 -0.23 -2.90", "imaginary_wavenumber_cm⁻¹": 1085}, "end": {"hydrogen_is": "a hydroxyl", "hydrogen": [{"nearest_O_Å": 0.98, "next_O_Å": 1.96, "between_those_O_Å": 2.69, "nearest_O's_metals": "Ga at 1.94 Å (5 O), In at 2.26 Å (5 O), In at 2.48 Å (6 O)", "Bader_charge_e": 0.57}]}, "end_over_the_start_eV": {"r²SCAN": 0.65, "HSE06": 0.65, "DD-PBE0": 0.65, "HISS": 0.65, "HSE06, relaxed": 0.63}, "barrier_eV": {"r²SCAN": 0.87, "HSE06": 0.9, "DD-PBE0": 0.92, "HISS": 0.98, "HSE06, relaxed": 0.88}, "barrier's_range_across_methods": {"eV": 0.11, "percent_of_their_mean": 12}, "repeats": [{"method": "r²SCAN in VASP 6.6.1, with its usual PAW potentials (In_d, Ga_d, Zn, O and H), at 600 eV and at the same k-point and structures. Where a filled level lies within 0.5 eV of the conduction edge, the lower of a singlet and a triplet is taken. A charged cell's PBEsol start warns of BRMIX, as it begins from neutral atoms.", "barrier_eV": 0.88}], "zero-point_change_eV": -0.1, "rates": {"100 °C": {"prefactor_THz": 500.0, "log10_of_the_rate_per_second": {"r²SCAN": 3.0, "HSE06": 2.5, "DD-PBE0": 2.3, "HISS": 1.5, "HSE06, relaxed": 2.8}, "range_in_decades": 1.5, "H's_rate_over_D's": 4.6}, "250 °C": {"prefactor_THz": 160.0, "log10_of_the_rate_per_second": {"r²SCAN": 5.8, "HSE06": 5.5, "DD-PBE0": 5.4, "HISS": 4.8, "HSE06, relaxed": 5.7}, "range_in_decades": 1.0, "H's_rate_over_D's": 3.0}, "400 °C": {"prefactor_THz": 89.0, "log10_of_the_rate_per_second": {"r²SCAN": 7.4, "HSE06": 7.2, "DD-PBE0": 7.1, "HISS": 6.6, "HSE06, relaxed": 7.4}, "range_in_decades": 0.8, "H's_rate_over_D's": 2.4}}}, {"hop": "the proton moves to another O", "saddles_on_the_way": 2, "H_moves_Å": [3.32], "film's_change": {"furthest_move": "Zn by 0.94 Å", "move_over_0.5_Å": "2 Zn, 3 O and 1 In", "bonds_broken": "2 In–O and 3 Zn–O", "bonds_made": "2 In–O"}, "saddle": {"its_unstable_mode_moves_most": "H", "hydrogen": [{"nearest_O_Å": 1.227, "next_O_Å": 1.26, "between_those_O_Å": 2.42, "nearest_O's_metals": "Zn at 2.05 Å (4 O), In at 2.11 Å (5 O), In at 2.22 Å (5 O)", "Bader_charge_e": 0.6}], "atoms_within_3.5_Å_of_the_moving_H_xyz": "H 0.00 0.00 0.00; O -1.22 0.11 -0.07; O 1.16 0.41 0.25; In -0.60 2.12 0.13; In -1.49 -0.87 1.90; Zn 2.20 -0.13 -1.31; Ga 1.51 0.51 2.08; O 0.67 -0.35 -2.53; O 0.47 -2.63 -0.50; O -0.27 0.77 2.60; Ga -0.12 -1.96 -2.09; Zn -2.78 -0.27 -1.35; O -0.79 2.69 -1.96; O -0.23 -2.42 2.45; O -2.47 -2.34 0.73; O 0.91 3.24 0.94", "imaginary_wavenumber_cm⁻¹": 1145}, "end": {"hydrogen_is": "a hydroxyl", "hydrogen": [{"nearest_O_Å": 0.995, "next_O_Å": 1.86, "between_those_O_Å": 2.82, "nearest_O's_metals": "Ga at 1.88 Å (4 O), Zn at 2.02 Å (4 O)", "Bader_charge_e": 0.61}]}, "end_over_the_start_eV": {"r²SCAN": 0.48, "HSE06": 0.48, "DD-PBE0": 0.48, "HISS": 0.48, "HSE06, relaxed": 0.46}, "barrier_eV": {"r²SCAN": 1.1, "HSE06": 1.07, "DD-PBE0": 1.07, "HISS": 1.08, "HSE06, relaxed": 1.05}, "barrier's_range_across_methods": {"eV": 0.05, "percent_of_their_mean": 5}, "zero-point_change_eV": -0.07, "rates": {"100 °C": {"prefactor_THz": 95.0, "log10_of_the_rate_per_second": {"r²SCAN": -0.9, "HSE06": -0.4, "DD-PBE0": -0.5, "HISS": -0.7, "HSE06, relaxed": -0.2}, "range_in_decades": 0.7, "H's_rate_over_D's": 6.0}, "250 °C": {"prefactor_THz": 27.0, "log10_of_the_rate_per_second": {"r²SCAN": 2.8, "HSE06": 3.2, "DD-PBE0": 3.1, "HISS": 3.0, "HSE06, relaxed": 3.3}, "range_in_decades": 0.5, "H's_rate_over_D's": 3.2}, "400 °C": {"prefactor_THz": 15.0, "log10_of_the_rate_per_second": {"r²SCAN": 4.9, "HSE06": 5.2, "DD-PBE0": 5.1, "HISS": 5.1, "HSE06, relaxed": 5.3}, "range_in_decades": 0.4, "H's_rate_over_D's": 2.5}}}, {"hop": "the proton moves to another O", "saddles_on_the_way": 3, "H_moves_Å": [3.03], "film's_change": {"furthest_move": "Zn by 1.14 Å", "move_over_0.5_Å": "2 Zn, 4 O and 1 In", "bonds_broken": "3 In–O and 2 Zn–O", "bonds_made": "2 In–O"}, "saddle": {"its_unstable_mode_moves_most": "Zn", "hydrogen": [{"nearest_O_Å": 1.123, "next_O_Å": 1.36, "between_those_O_Å": 2.45, "nearest_O's_metals": "Ga at 1.89 Å (4 O), In at 2.21 Å (6 O), Zn at 2.24 Å (4 O)", "Bader_charge_e": 0.6}], "atoms_within_3.5_Å_of_the_moving_H_xyz": "H 0.00 0.00 0.00; O -0.19 -0.71 -0.85; O -0.18 0.96 0.95; Zn -1.79 0.74 -0.26; Ga 1.63 -1.22 -0.92; O -0.87 -1.65 1.93; O 2.34 0.41 -1.36; In -1.30 -2.46 -0.10; In 0.08 -0.08 2.91; O 2.15 -1.88 0.70; O -2.87 -0.79 0.00; In 1.06 2.66 1.34", "imaginary_wavenumber_cm⁻¹": 288}, "end": {"hydrogen_is": "a hydroxyl", "hydrogen": [{"nearest_O_Å": 0.997, "next_O_Å": 1.8, "between_those_O_Å": 2.78, "nearest_O's_metals": "Ga at 1.97 Å (4 O), Zn at 2.09 Å (4 O), In at 2.27 Å (5 O)", "Bader_charge_e": 0.62}]}, "end_over_the_start_eV": {"r²SCAN": 1.21, "HSE06": 1.18, "DD-PBE0": 1.18, "HISS": 1.13, "HSE06, relaxed": 1.16}, "barrier_eV": {"r²SCAN": 1.43, "HSE06": 1.43, "DD-PBE0": 1.44, "HISS": 1.46, "HSE06, relaxed": 1.41}, "barrier's_range_across_methods": {"eV": 0.05, "percent_of_their_mean": 4}, "zero-point_change_eV": -0.07, "other_saddles_that_slow_it": [{"over_r²SCAN's_highest_eV": {"r²SCAN": -0.03, "HSE06": -0.02, "DD-PBE0": -0.03, "HISS": -0.06}, "imaginary_wavenumber_cm⁻¹": 49, "zero-point_change_eV": 0.02, "prefactor_THz": {"100 °C": 6.4, "250 °C": 7.7, "400 °C": 8.5}}], "rates": {"100 °C": {"prefactor_THz": 140.0, "log10_of_the_rate_per_second": {"r²SCAN": -6.2, "HSE06": -6.3, "DD-PBE0": -6.3, "HISS": -6.2, "HSE06, relaxed": -6.0}, "range_in_decades": 0.3, "H's_rate_over_D's": 1.2}, "250 °C": {"prefactor_THz": 74.0, "log10_of_the_rate_per_second": {"r²SCAN": -0.7, "HSE06": -0.8, "DD-PBE0": -0.8, "HISS": -0.7, "HSE06, relaxed": -0.6}, "range_in_decades": 0.3, "H's_rate_over_D's": 1.1}, "400 °C": {"prefactor_THz": 51.0, "log10_of_the_rate_per_second": {"r²SCAN": 2.3, "HSE06": 2.2, "DD-PBE0": 2.2, "HISS": 2.3, "HSE06, relaxed": 2.4}, "range_in_decades": 0.2, "H's_rate_over_D's": 1.1}}, "notes": ["Its rates, and H's over D's (in r²SCAN), count the other saddle given too, while the barrier and the prefactor beside them are those of r²SCAN's highest alone. A height over it is from single points at both saddles, as the search left them, with spin tested only at a narrow gap. Relaxed HSE06 takes HSE06's."]}]}, {"charge": "−1", "start": {"hydrogen_is": "H on metal", "hydrogen": [{"nearest_O_Å": 2.422, "its_metals": "In at 1.73 Å (4 O)", "Bader_charge_e": -0.38}]}, "search": "40 relaxations at neighbouring places, 15 NEBs and 18 saddles", "ionising": "It can give electrons to the conduction band, as it becomes a hydroxyl. In r²SCAN the lowest such way found has its top 0.58 eV over the start. That is only an upper bound, and has no rate, since the band lies well over its true edge at this k-point. That way is lower than any hop that was found at this charge, so in r²SCAN it would probably ionise first.", "hops": [{"hop": "H moves among the metals", "saddles_on_the_way": 1, "H_moves_Å": [2.83], "film's_change": {"furthest_move": "Zn by 0.99 Å", "move_over_0.5_Å": "3 Zn and 4 O", "bonds_broken": "3 Zn–O", "bonds_made": "2 In–O and 3 Zn–O"}, "saddle": {"its_unstable_mode_moves_most": "H", "hydrogen": [{"nearest_O_Å": 2.3, "its_metals": "In at 1.84 Å (5 O), In at 2.41 Å (6 O)", "Bader_charge_e": -0.41}], "atoms_within_3.5_Å_of_the_moving_H_xyz": "H 0.00 0.00 0.00; In 1.52 0.72 -0.75; O -2.18 -0.09 -0.72; In -1.98 0.34 1.33; O 2.21 -0.23 1.07; O -0.08 1.93 -1.71; O -0.06 -0.18 2.62; Zn -1.51 -1.95 -1.02; O 1.08 2.32 0.92; Ga -1.17 0.57 -2.47; O -0.57 -2.71 0.43; O -0.60 -1.17 -2.58; Ga 1.46 1.07 2.27; In -0.72 3.11 -0.17; O 2.26 -0.11 -2.52; O -1.78 2.55 1.55", "imaginary_wavenumber_cm⁻¹": 133}, "end": {"hydrogen_is": "H on metal", "hydrogen": [{"nearest_O_Å": 2.476, "its_metals": "In at 1.79 Å (5 O), Zn at 2.20 Å (4 O)", "Bader_charge_e": -0.4}]}, "end_over_the_start_eV": {"r²SCAN": 0.46, "HSE06": 0.66, "DD-PBE0": 0.71, "HISS": 0.91, "HSE06, relaxed": 0.65}, "barrier_eV": {"r²SCAN": 0.66, "HSE06": 0.81, "DD-PBE0": 0.84, "HISS": 1.01, "HSE06, relaxed": 0.81}, "barrier's_range_across_methods": {"eV": 0.35, "percent_of_their_mean": 43}, "repeats": [{"method": "r²SCAN in VASP 6.6.1, with its usual PAW potentials (In_d, Ga_d, Zn, O and H), at 600 eV and at the same k-point and structures. Where a filled level lies within 0.5 eV of the conduction edge, the lower of a singlet and a triplet is taken. A charged cell's PBEsol start warns of BRMIX, as it begins from neutral atoms.", "barrier_eV": 0.59}], "zero-point_change_eV": -0.09, "rates": {"100 °C": {"prefactor_THz": 52.0, "log10_of_the_rate_per_second": {"r²SCAN": 4.8, "HSE06": 2.8, "DD-PBE0": 2.3, "HISS": 0.0, "HSE06, relaxed": 2.8}, "range_in_decades": 4.8, "H's_rate_over_D's": 1.3}, "250 °C": {"prefactor_THz": 33.0, "log10_of_the_rate_per_second": {"r²SCAN": 7.2, "HSE06": 5.8, "DD-PBE0": 5.4, "HISS": 3.8, "HSE06, relaxed": 5.8}, "range_in_decades": 3.4, "H's_rate_over_D's": 1.2}, "400 °C": {"prefactor_THz": 27.0, "log10_of_the_rate_per_second": {"r²SCAN": 8.5, "HSE06": 7.4, "DD-PBE0": 7.1, "HISS": 5.8, "HSE06, relaxed": 7.4}, "range_in_decades": 2.7, "H's_rate_over_D's": 1.2}}}, {"hop": "H moves among the metals", "saddles_on_the_way": 1, "H_moves_Å": [3.19], "film's_change": {"furthest_move": "O by 1.12 Å", "move_over_0.5_Å": "4 O, 4 Zn and 1 Ga", "bonds_broken": "1 In–O and 5 Zn–O", "bonds_made": "1 In–O, 1 Ga–O and 5 Zn–O"}, "saddle": {"its_unstable_mode_moves_most": "H", "hydrogen": [{"nearest_O_Å": 2.154, "its_metals": "In at 1.82 Å (5 O), In at 1.98 Å (5 O)", "Bader_charge_e": -0.44}], "atoms_within_3.5_Å_of_the_moving_H_xyz": "H 0.00 0.00 0.00; In 1.16 1.40 0.12; In -0.38 -1.08 1.61; O -0.28 -2.11 -0.33; Ga 0.66 -1.24 -1.83; O 0.11 1.14 2.04; O 1.96 0.07 -1.40; O -2.28 -0.23 0.93; O -0.49 2.65 -0.27; O -0.90 -0.74 -2.62; Zn -2.13 -1.79 -0.77; In -1.88 1.95 1.15; O 3.00 0.59 1.09; O 0.36 1.92 -2.90", "imaginary_wavenumber_cm⁻¹": 76}, "end": {"hydrogen_is": "H on metal", "hydrogen": [{"nearest_O_Å": 2.502, "its_metals": "In at 1.88 Å (5 O), In at 2.37 Å (6 O)", "Bader_charge_e": -0.47}]}, "end_over_the_start_eV": {"r²SCAN": 0.72, "HSE06": 0.89, "DD-PBE0": 0.93, "HISS": 1.14, "HSE06, relaxed": 0.83}, "barrier_eV": {"r²SCAN": 0.92, "HSE06": 0.97, "DD-PBE0": 0.99, "HISS": 1.07, "HSE06, relaxed": 0.97}, "barrier's_range_across_methods": {"eV": 0.15, "percent_of_their_mean": 15}, "zero-point_change_eV": -0.02, "rates": {"100 °C": {"prefactor_THz": 16.0, "log10_of_the_rate_per_second": {"r²SCAN": 0.8, "HSE06": 0.1, "DD-PBE0": -0.2, "HISS": -1.2, "HSE06, relaxed": 0.1}, "range_in_decades": 2.0, "H's_rate_over_D's": 0.9}, "250 °C": {"prefactor_THz": 16.0, "log10_of_the_rate_per_second": {"r²SCAN": 4.3, "HSE06": 3.8, "DD-PBE0": 3.7, "HISS": 2.9, "HSE06, relaxed": 3.9}, "range_in_decades": 1.4, "H's_rate_over_D's": 1.0}, "400 °C": {"prefactor_THz": 16.0, "log10_of_the_rate_per_second": {"r²SCAN": 6.3, "HSE06": 5.9, "DD-PBE0": 5.8, "HISS": 5.2, "HSE06, relaxed": 6.0}, "range_in_decades": 1.1, "H's_rate_over_D's": 1.0}}, "notes": ["In HISS there is little or no barrier back, so the end wouldn't last."]}]}], "note_on_the_runs": "A run of rough relaxations has up to four, with the time of all and the steps of the longest.", "run_times": ["rough r²SCAN relaxations of a search, in our DFT code, 16 runs (169 atoms): 43 to 392 s each on 8 vCPUs (AMD EPYC).", "rough r²SCAN bands, with their saddles and descents, in our DFT code, 47 runs (169 atoms): 136 to 1,292 s each on 8 vCPUs (AMD EPYC, Intel Xeon).", "r²SCAN saddle search and single point, in our DFT code, 6 runs (169 atoms): 241 to 297 s each on 8 vCPUs (AMD EPYC).", "single points in HSE06, DD-PBE0, HISS, with the search for lower states, in our DFT code, 8 runs (169 atoms): 39 to 59 s each on one H200.", "HSE06 saddle search and single point, in our DFT code (169 atoms): 37 s on one H100.", "r²SCAN relaxation and single point, in our DFT code, 5 runs (169 atoms): 212 to 282 s each on 8 vCPUs (AMD EPYC).", "single points in HSE06, DD-PBE0, HISS, with the search for lower states, in our DFT code, 2 runs (169 atoms): 52 s each on one H100.", "HSE06 relaxation and single point, in our DFT code (169 atoms): 26 s on one H100.", "the whole cell's rough r²SCAN force constants, by finite differences, in our DFT code, 6 runs (169 atoms): 166 to 197 s each on one H200.", "the whole cell's rough r²SCAN force constants, by finite differences, in our DFT code, 2 runs (169 atoms): 215 to 223 s each on one H100.", "HSE06 saddle search and single point, in our DFT code, 4 runs (169 atoms): 26 to 43 s each on one H200.", "HSE06 relaxation and single point, in our DFT code, 4 runs (169 atoms): 22 to 33 s each on one H200.", "single points in r²SCAN, HSE06, DD-PBE0, HISS, with the search for lower states, in our DFT code, 2 runs (169 atoms): 44 to 68 s each on one H100."]}